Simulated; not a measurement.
{"formula": "Pb3MgTa2O9", "space_group": "P-3m1", "property": "electric field gradients and quadrupole couplings", "method": {"name": "r²SCAN", "program": "dft", "known_error": "In our tests on 74 crystals, 83 quadrupole couplings of various elements lay typically 10% from the measured ones, and within 25% four times in five, though small ones can be far off."}, "notes": ["The gradients are for atoms at rest. Vzz is the tensor's principal value of largest size. A coupling is the size of eQVzz/h, for the isotope's tabulated quadrupole moment Q (Stone, IAEA, INDC(NDS)-0833, 2021). A site's number counts its element's sites in the structure's order.", "Spin–orbit coupling is left out, which can move the gradients at and beside Pb and Ta. In our tests it moved some heavy elements' by next to nothing, and Bi's in Bi₂Se₃ by over half.", "We haven't compared a gradient at Pb1 and Pb2 with measurement, so the known error doesn't cover it.", "The remaining notes are on the crystal's structure and ground state.", "In a wide-gap oxide of Ti, V, Nb, Ta, Mo or W, the gap in r²SCAN is typically 0 to 15% below the measured edge of absorption, by our tests.", "With spin–orbit coupling a gap in r²SCAN is usually too narrow, so it needn't be nearer the real one than the gap without."], "structure": {"cell": {"a": 5.688, "c": 6.991}, "sites": [["Pb", "1a", 0, 0, 0], ["Pb", "2d", "1/3", "2/3", 0.347], ["Mg", "1b", 0, 0, 0.5], ["Ta", "2d", "1/3", "2/3", 0.8239], ["O", "3e", 0.5, 0, 0], ["O", "6i", 0.1701, 0.8299, 0.6719]], "relaxed_in": "r²SCAN", "starting_structure": "a calculated one from the Open Quantum Materials Database"}, "values": {"sites": {"Pb1": {"Vzz_1e21_V_per_m2": -1.58, "asymmetry": 0.0}, "Pb2": {"Vzz_1e21_V_per_m2": 0.141, "asymmetry": 0.0}, "Mg": {"Vzz_1e21_V_per_m2": -0.113, "asymmetry": 0.0, "Vzz_axis": "along c", "isotope": "25Mg", "quadrupole_coupling_size_MHz": 0.546, "highest_NQR_line_MHz": 0.164}, "Ta": {"Vzz_1e21_V_per_m2": 1.81, "asymmetry": 0.0, "isotope": "181Ta", "quadrupole_coupling_size_MHz": 139, "highest_NQR_line_MHz": 29.7}, "O1": {"Vzz_1e21_V_per_m2": -0.86, "asymmetry": 0.69, "isotope": "17O", "quadrupole_coupling_size_MHz": 0.532, "highest_NQR_line_MHz": 0.148}, "O2": {"Vzz_1e21_V_per_m2": -1.87, "asymmetry": 0.32, "isotope": "17O", "quadrupole_coupling_size_MHz": 1.16, "highest_NQR_line_MHz": 0.34}}}, "ground_state": {"method": "r²SCAN", "program": "dft", "energy_above_hull_meV_per_atom": 37, "magnetic_order": "none"}, "run_times": {"this_property": ["r²SCAN single point with electric field gradients (15 atoms, 243 k-points): 17 s on 4 vCPUs (Intel Xeon)."]}}